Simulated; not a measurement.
{"step": "N2* → 2 N*", "face": "θ-CuAl₂(001)", "about": "Part of a network of reactions for the thermal atomic layer deposition of CuAl2 on itself. The slab was cut from the crystal at rev-vdW-DF2's lattice (a = 6.044, c = 4.870 Å), and is 7.1 Å thick, with its lowest 55% of atoms held and Al outermost. In rev-vdW-DF2 it had the lowest surface energy of 29 endings of 9 low-index faces that aren't polar, each in its smallest cell, at chemical potentials midway between those of the film's equilibria with its two neighbouring solids. In rev-vdW-DF2's tests of this slab with Cl, CO and an adatom, a finer k-mesh than the energies' moved an energy of adsorption by up to 0.07 eV (5.8%), a wider cell (where the site was the same) by 0.02 eV (1.8%), and more held layers by 0.10 eV (8.0%), where the percentages are of those energies' mean size. The film is taken to be this form of the crystal, though it may grow in another, or be amorphous.", "method": "Plane-wave PAW DFT in our DFT code. rev-vdW-DF2 made the structures and vibrations, from starts that learned potentials proposed, and r²SCAN+rVV10, optB88-vdW and RPBE are single points on those structures. optB88-vdW is close kin to rev-vdW-DF2, so their agreement shows little, and RPBE has no dispersion, so it binds large fragments too weakly. A star marks what is adsorbed. Each fragment is alone in its cell on a clean face, where a film that grows is crowded and rough. Energies are electronic, with no zero-point energy unless they say so. The slab is Al64Cu24, with its lowest 48 atoms held, in a cell of 1.46 nm² by 22.5 Å, with a dipole correction. Its k-mesh is 3×3 for structures and 3×3 for energies, which are extrapolated from a Gaussian smearing of 0.2 eV. Each energy had a search for lower electronic states. rev-vdW-DF2's also tested for a magnet, and the other methods have spin only where it found one. Wavenumbers are with the slab held still, so by the reduced mass the stretch of a bond to one of its atoms is too low, by up to about half where that atom is much the lighter. Reactants and products are each at their lowest found, and apart, from runs that aren't among those timed here. Free molecules and solids were relaxed in rev-vdW-DF2 too, in cells and meshes of their own, and each method has one cutoff for them and the slab. Atoms count as bonded within 1.22 times the sum of their covalent radii plus 0.1 Å, and hollows of different stacking aren't told apart.", "search": "The learned potential PET-MAD began 18 scans and 40 guesses with the bonds half made, and refined the lowest, which it also tried at 24 other places. Another learned potential climbed from 32 copies of the lowest tops. DFT tried 3 of the lowest paths, and a lower one may exist. Moves between sites and conformers are taken to be faster than the step. One calculator jumped between all these structures, which is the likely cause of any warning on its trajectory's energy.", "known_errors": ["Against 15 barriers of small molecules on Ru, Rh, Ir and NiAl, derived from measurements (three are those of functionals that match molecular beams, one of them RPBE), the mean absolute error was 0.41 eV (46% of the mean size) in rev-vdW-DF2, 0.50 (55%) in r²SCAN+rVV10, 0.35 (39%) in optB88-vdW and 0.16 (18%) in RPBE. On average rev-vdW-DF2 put the 7 from the gas 0.56 eV (77%) too low, the 5 splittings on the surface 0.29 eV (31%) too low and the 3 recombinations 0.28 eV (22%) too high. In rev-vdW-DF2, 29 differences between them of over 0.2 eV (0.87 on average) were 58% off, and 86% had the right sign. So rev-vdW-DF2 missed our pass mark (0.2 eV and 25%, with differences under 50% off and 85% right in sign). RPBE met it. Trends between faces are barely tested. No measured case had a halogen, a precursor or a large ligand, or was on Mo or a silicide.", "A random 162 steps were searched again on PET-MAD alone, about three times as hard and from another seed. In rev-vdW-DF2 its top was over 0.1 eV lower (about 14% of a typical barrier) in 24, and that much higher in 11. Only 10 of the lower ones were converged saddles that lead to the products, and those were at most 0.5 eV lower.", "As a test of the program alone, VASP made r²SCAN+rVV10 single points on the same structures for 1099 steps of smaller fragments without spin. Its barriers differed from our DFT code's by a mean 0.004 eV (0.6% of their mean size), and by at most 0.03."], "outcome": "The top is a saddle that was converged on DFT's forces, with a negative curvature along its mode. DFT relaxations from its two sides gave the structures before and after it. Those could stop at 0.05 eV/Å, so either may be a shelf and no true minimum.", "top_above_the_reactants_eV": {"rev-vdW-DF2": 0.69, "r²SCAN+rVV10": 0.66, "optB88-vdW": 0.7, "RPBE": 0.78, "range": "0.12 eV, 17% of their mean size (0.04 eV without RPBE)"}, "top_above_the_free_molecule_eV": {"rev-vdW-DF2": 0.25, "r²SCAN+rVV10": 0.27, "optB88-vdW": 0.09, "RPBE": 1.06, "range": "0.97 eV, 232% of their mean size (0.18 eV without RPBE)", "signs": "agree"}, "reaction_energy_eV": {"rev-vdW-DF2": -2.56, "r²SCAN+rVV10": -2.85, "optB88-vdW": -2.65, "RPBE": -2.57, "range": "0.29 eV, 11% of their mean size (0.29 eV without RPBE)", "signs": "agree"}, "rates": {"about": "By transition-state theory, at kT/h over the highest in free energy of the top and the two sides, with no tunnelling, diffusion or count of equivalent paths. Where two fragments meet, a constant is per site, and is to be multiplied by both coverages. The adsorbate's atoms vibrate harmonically on a rigid slab, with imaginary modes and those under 50 cm⁻¹ raised to that, which understates the entropy of what is loosely bound.", "°C": [200, 300, 400], "forward": {"rev-vdW-DF2_zero_point_change_to_the_top_eV": -0.04, "rev-vdW-DF2_prefactor_over_the_top_at_300_°C_per_s": "8.7e+12", "log10_rate_constant_per_s": {"rev-vdW-DF2": [6.0, 7.2, 8.1], "r²SCAN+rVV10": [6.4, 7.5, 8.4], "optB88-vdW": [5.8, 7.1, 8.0], "RPBE": [5.0, 6.4, 7.4], "range": [1.4, 1.1, 1.0], "range_without_RPBE": [0.6, 0.4, 0.4]}}, "backward": {"rev-vdW-DF2_zero_point_change_to_the_top_eV": -0.05, "rev-vdW-DF2_prefactor_over_the_top_at_300_°C_per_s": "1.5e+13", "log10_rate_constant_per_s": {"rev-vdW-DF2": [-21.0, -15.0, -10.7], "r²SCAN+rVV10": [-23.7, -17.2, -12.6], "optB88-vdW": [-22.1, -15.9, -11.5], "RPBE": [-22.1, -15.9, -11.5], "range": [2.7, 2.2, 1.9], "range_without_RPBE": [2.7, 2.2, 1.9]}}, "from_the_gas": {"about": "Of an ideal gas that is trapped at every collision, and then either leaves or takes this step, on 15 sites a nm².", "collisions_per_site_and_s_at_10_Pa": [15000.0, 14000.0, 13000.0], "log10_chance_per_collision": {"rev-vdW-DF2": [-6.2, -5.7, -5.4], "r²SCAN+rVV10": [-6.5, -6.0, -5.6], "optB88-vdW": [-4.6, -4.4, -4.2], "RPBE": [-14.9, -12.9, -11.5], "range": [10.3, 8.5, 7.3], "range_without_RPBE": [1.9, 1.6, 1.4]}}}, "in_rev-vdW-DF2": {"apart": {"N2*": "N to 2 Al (×2)", "N*": "N to 3 Al"}, "along_the_path": {"before": {"eV_against_the_top_on_the_structures_mesh": -0.49, "parting_N1–N2_Å": 1.45, "bonded": "N to 2 Al and 1 Cu (×2)"}, "top": {"eV_against_the_top_on_the_structures_mesh": 0.0, "parting_N1–N2_Å": 2.01, "bonded": "N to 2 Al and 1 Cu (×2)"}, "after": {"eV_against_the_top_on_the_structures_mesh": -3.24, "parting_N1–N2_Å": 5.11, "bonded": "N to 3 Al (×2)"}}, "at_the_top": {"bonds_to_the_slab_Å": {"N1–Al(s)": [1.85, 1.86], "N1–Cu(s)": [2.08], "N2–Al(s)": [1.85, 1.86], "N2–Cu(s)": [2.07]}, "bader_charge_e": -3.25, "bader_charges_e": {"N1": -1.62, "N2": -1.62}, "work_function_eV": {"clean": 4.06, "with_it": 4.15}, "d_band_centre_of_the_bonded_atoms_when_clean_eV": -3.8, "largest_move_of_a_slab_atom_Å": 0.38, "wavenumbers_cm-1": "359i 278 334 376 644 682", "structure_Å": "N1 0.00 0.00 0.76; N2 -0.45 1.96 0.76; Cu(s) -0.22 0.98 -1.06; Al(s) 1.80 -0.17 0.29; Al(s) -1.30 -1.19 0.21; Al(s) 0.85 3.15 0.20; Al(s) -2.24 2.13 0.29"}}, "notes": ["In RPBE the reactant lies above the free molecule at this structure, so that method's rates here mean little.", "No barrier was sought between the gas and its adsorbed state."], "doubts": ["Some of these results are doubtful; see the notes after them."], "notes_on_the_results": {"doubts": ["N2* moves an atom of the slab by 0.81 Å, so it doesn't simply lie on the face as that was cut."]}, "run_times": ["a search for a fragment's poses with the learned potential PET-MAD (90 atoms): 204 s on 16 vCPUs (AMD EPYC).", "a search for a step's saddles with the learned potential PET-MAD (90 atoms): 692 s on 16 vCPUs (AMD EPYC).", "rev-vdW-DF2 search for a saddle and its ends in our DFT code, with the learned potential PET-MAD choosing the steps, 2 runs (90 atoms): 685 to 1,104 s each on 16 vCPUs (AMD EPYC).", "rev-vdW-DF2 relaxation of a slab in our DFT code (88 atoms): 45 s on 16 vCPUs (AMD EPYC).", "rev-vdW-DF2 single point on a slab in our DFT code, with a search for lower electronic states, 3 runs (88 to 90 atoms): 23 to 291 s each on 16 vCPUs (AMD EPYC).", "r²SCAN+rVV10 single point on a slab in our DFT code, with a search for lower electronic states, 2 runs (88 to 90 atoms): 94 to 96 s each on 16 vCPUs (AMD EPYC).", "optB88-vdW single point on a slab in our DFT code, with a search for lower electronic states, 2 runs (88 to 90 atoms): 29 to 53 s each on 16 vCPUs (AMD EPYC).", "RPBE single point on a slab in our DFT code, with a search for lower electronic states, 2 runs (88 to 90 atoms): 28 to 48 s each on 16 vCPUs (AMD EPYC).", "searches for saddles and their ends with a learned potential, and not DFT (90 atoms): 15 s on one shared H100.", "rev-vdW-DF2 force constants of an adsorbate by finite differences in our DFT code (90 atoms): 427 s on 16 vCPUs (Intel Xeon)."]}